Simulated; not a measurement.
{"formula": "TiTe", "space_group": "I4_1md", "property": "electric field gradients and quadrupole couplings", "method": {"name": "r²SCAN", "program": "dft", "known_error": "In our tests on 74 crystals, 83 quadrupole couplings of various elements lay typically 10% from the measured ones, and within 25% four times in five, though small ones can be far off."}, "notes": ["The gradients are for atoms at rest. Vzz is the tensor's principal value of largest size. A coupling is the size of eQVzz/h, for the isotope's tabulated quadrupole moment Q (Stone, IAEA, INDC(NDS)-0833, 2021).", "Spin–orbit coupling is left out, which can move the gradients at and beside Te. In our tests it moved some heavy elements' by next to nothing, and Bi's in Bi₂Se₃ by over half."], "caution": "Some of these results are doubtful; see the notes after them.", "values": {"sites": {"Ti": {"Vzz_1e21_V_per_m2": 0.66, "asymmetry": 0.46, "Vzz_axis": "at right angles to c", "isotope": "49Ti", "quadrupole_coupling_size_MHz": 3.97, "highest_NQR_line_MHz": 0.833}, "Te": {"Vzz_1e21_V_per_m2": -2.03, "asymmetry": 0.41}}}, "structure": {"cell": {"a": 3.655, "c": 12.702}, "sites": [["Ti", "4a", 0, 0, 0], ["Te", "4a", 0, 0, 0.4161]], "relaxed_in": "r²SCAN", "starting_structure": "a calculated one from the Alexandria database"}, "ground_state": {"method": "r²SCAN", "program": "dft", "energy_above_hull_meV_per_atom": 114, "magnetic_order": "none"}, "notes_on_the_results": {"notes": ["At Te, a coarser mesh of k-points may change the gradient by up to a quarter, or by 0.04 × 10²¹ V/m² where it is small.", "The remaining notes are on the crystal's structure and ground state.", "Another structure of this formula, one built by analogy with a form of ZrTe, in space group Pnma, lies 72 meV per atom below the crystal.", "The ground state's bands, in r²SCAN, touch or overlap only slightly, and that functional can close a real gap."]}, "run_times": {"this_property": ["r²SCAN single point with electric field gradients (4 atoms, 11,979 k-points): 15 s on 16 vCPUs (AMD EPYC).", "r²SCAN single point with electric field gradients (4 atoms, 4,608 k-points): 27 s on 4 vCPUs (AMD EPYC).", "Together these used 5.8 vCPU-minutes."]}}